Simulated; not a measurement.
{"material": "amorphous Hf₉₁Si₉ oxynitride with 22% N", "nominal_atomic_percent": {"Hf": 32.48, "N": 14.15, "O": 50.16, "Si": 3.21}, "how_its_cells_were_made": "The learned potential PET-MAD-S 1.6 cooled 6 melts of about 99 atoms (starting temperature 4300 to 4500 K) at 96 to 290 K/ps, with its pressure corrected to DFT's, to 45% of their starting temperature, and then to 300 K in a few ps. VASP, in r²SCAN+rVV10 without spin, then relaxed each glass's atoms and volume at 0 K. Springs kept the hot anions from pairing. So fast a quench leaves more disorder than a real glass has, and the composition may really crystallise or unmix.", "cell": "Number 5 of 6. One cell's values scatter about the glass's.", "atoms_in_the_cell": {"Hf": 32, "N": 14, "O": 49, "Si": 3}, "structure": {"method": "A learned potential's quench, last relaxed in r²SCAN+rVV10 by our DFT code.", "cubic_cell_side_angstrom": 10.753, "positions_angstrom": {"Hf": [[1.74, 5.55, 0.72], [2.83, 6.6, 5.86], [3.0, 1.6, 5.43], [10.28, 8.73, 1.2], [9.23, 1.03, 0.49], [5.7, 4.27, 7.16], [9.01, 1.36, 6.56], [6.79, 8.78, 0.06], [3.71, 10.68, 0.29], [4.52, 9.65, 4.17], [8.39, 3.67, 3.6], [4.28, 6.81, 9.64], [6.22, 0.95, 8.84], [7.52, 3.58, 10.25], [1.19, 9.15, 4.84], [8.86, 6.73, 6.1], [0.8, 1.48, 8.51], [8.24, 9.37, 3.63], [3.01, 9.73, 7.61], [0.16, 3.12, 1.59], [6.05, 6.41, 4.74], [6.06, 8.47, 7.42], [0.22, 6.12, 8.39], [6.02, 1.62, 1.44], [3.45, 7.74, 1.92], [6.27, 1.51, 5.03], [10.67, 6.53, 3.45], [10.41, 0.78, 3.48], [5.74, 5.53, 1.6], [9.17, 9.22, 8.54], [3.82, 3.23, 10.56], [0.37, 4.16, 5.5]], "N": [[5.67, 10.47, 0.31], [6.8, 3.1, 8.45], [4.31, 4.76, 8.69], [7.4, 1.57, 10.57], [6.93, 5.87, 6.54], [2.0, 10.44, 9.33], [9.45, 5.27, 4.45], [9.98, 0.21, 7.94], [3.25, 8.39, 10.52], [10.3, 2.79, 3.72], [5.76, 3.58, 0.65], [3.73, 5.59, 0.81], [10.41, 9.19, 3.17], [1.77, 5.26, 7.06]], "O": [[7.97, 8.58, 6.88], [7.05, 0.81, 6.87], [4.81, 6.78, 3.08], [8.6, 7.7, 10.13], [9.49, 9.99, 10.55], [10.65, 2.58, 6.89], [0.51, 7.95, 9.94], [6.49, 10.28, 4.24], [6.1, 7.48, 9.15], [4.9, 2.59, 6.11], [8.89, 3.3, 1.39], [1.34, 9.64, 0.97], [10.46, 7.72, 5.15], [6.76, 5.05, 3.28], [1.75, 8.36, 6.65], [10.46, 2.24, 10.15], [7.76, 7.57, 4.37], [3.95, 9.67, 2.22], [4.96, 10.13, 7.89], [9.65, 6.76, 1.53], [2.33, 0.98, 7.2], [2.04, 5.77, 9.46], [0.3, 1.13, 1.64], [5.46, 7.42, 0.75], [2.19, 3.16, 8.87], [1.97, 3.51, 0.66], [1.3, 0.41, 4.57], [9.94, 5.35, 10.05], [8.61, 0.47, 2.35], [3.95, 1.68, 1.29], [9.1, 0.15, 4.99], [3.9, 7.63, 7.74], [1.5, 7.2, 1.87], [7.91, 8.78, 1.75], [2.05, 3.17, 5.01], [0.55, 4.92, 2.25], [4.38, 1.56, 9.54], [7.51, 5.56, 0.4], [6.71, 2.28, 3.18], [7.25, 9.79, 8.99], [10.03, 7.62, 7.67], [4.42, 5.45, 5.65], [9.9, 5.17, 7.04], [3.28, 10.13, 5.62], [7.86, 2.82, 5.38], [2.75, 8.17, 4.04], [1.46, 5.82, 4.58], [5.24, 8.19, 5.49], [4.45, 0.97, 4.11]], "Si": [[2.65, 4.61, 8.32], [1.7, 9.04, 10.25], [8.93, 6.32, 0.15]]}}, "density": {"method": "The volume that VASP's r²SCAN+rVV10 gave after the learned potential's quench.", "known_error": "It was 4% from the measured density (root mean square) in 45 oxide glasses and dense films.", "g_per_cm3": 9.05}, "thermal_conductivity": {"method": "Calculated by the harmonic theory of Allen and Feldman, in r²SCAN+rVV10 without spin, by our plane-wave PAW DFT code. That relaxed the cell's atoms again at its volume, to 0.003 eV/Å, and found its force constants by perturbation theory, at 500 eV and Γ. They were interpolated to 4×4×4 wavevectors, with the long-ranged forces of the Born charges. A mode's diffusivity sums its couplings to the others by the heat flux, and we gave that sum's delta function a Gaussian's standard deviation of 1.2 meV, which is four spacings of the lower half of the modes. The modes have Bose–Einstein statistics, and the structure is frozen at every temperature. Anharmonicity, the long free paths of sound waves, any electrons' heat and a film's interfaces are left out.", "known_error": "It usually reads low, and it failed its check on films. For about 55 bulk oxide glasses at room temperature, it gave a median 0.8 of the measured value, and 0.65 to 1.1 for eight in ten. About a quarter of those were measured as diffusivities, which we multiplied by our own heat capacities. For 19 oxide and nitride films the median was 0.8 too, but that range was 0.5 to 1.6, and it predicted the changes between one laboratory's films no better than assuming none. In–Zn and In–Ga–Zn oxides read 0.45 to 0.75, and no oxide of Hf or Zr could be checked. Other temperatures are nearly unchecked, and the cold values can be much lower still, as Si₃N₄'s was at 100 K.", "at_300_k_w_per_m_k": 0.769, "along_x_y_and_z_at_300_k_w_per_m_k": [0.763, 0.783, 0.762], "by_temperature_w_per_m_k": {"100 K": 0.395, "150 K": 0.531, "200 K": 0.636, "250 K": 0.713, "300 K": 0.769, "400 K": 0.841, "500 K": 0.881, "600 K": 0.906}}, "dielectric_response": {"method": "Perturbation theory in r²SCAN+rVV10 by our DFT code, on a shifted 2×2×2 mesh, with the ions' part from the harmonic modes at Γ. One soft mode can dominate that part in a cell.", "known_error": "These weren't themselves checked against measurements. In 356 oxide cells both constants were a median 2% above those of a method in VASP, whose static constant erred by about 25% against measured oxides. That one was 1.6 to 1.8 times too high for five of nine films with much La or Zr, and only 0.4 to 0.6 of the four highest measured constants, those of Nb₂O₅, SrTa₂O₆, LaLuO₃ and a bismuth borate.", "electronic_dielectric_constant": 4.81, "static_dielectric_constant": 22.0, "mean_born_charges_e": {"Hf": 4.86, "N": -3.03, "O": -2.51, "Si": 3.26}}, "notes_on_the_results": {"remarks": ["1 of the 6 melts showed Bragg peaks at first, and ended amorphous only when cooled again, faster."]}, "run_times": ["r²SCAN+rVV10 relaxation, perturbation theory with a field and Allen–Feldman sums in our DFT code (98 atoms): 965 s on 16 vCPUs (AMD EPYC)."]}